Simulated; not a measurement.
{"formula": "Fe5Pt4", "space_group": "I4/mmm", "property": "relaxed structure and formation energy", "method": {"name": "r²SCAN", "program": "dft", "known_error": "On magnetic metals in our tests, it missed measured formation enthalpies by 0.08 eV per atom and volumes by 2% on average. Its competing phases and elements may have used any of our builds. Put on one zero, their energies agreed within 0.13 meV per atom in nine of ten, but about one magnetic run in fifty ended in another state."}, "notes": ["A learned potential took the relaxation's first steps, and DFT finished it. No distortion of lower symmetry was looked for, except any that an order of spins or orbitals brings, so the crystal may be unstable against one.", "The values with spin–orbit coupling rest on a further run, with no atom moved and the spins started along c. All the others leave it out.", "The hull is built from a list of measured and predicted phases of these elements, in the same method. Most of those were relaxed by a learned potential and then loosely by DFT, which in a few left the potential's cell as it was.", "In our tests the cohesive energies of 22 transition metals missed by 0.4 eV per atom on average, and a compound carries its elements' errors in proportion.", "The states at the Fermi level are averaged over about 0.1 eV.", "A label such as Fe1 counts that element's sites, in the structure's order.", "The formation energy is relative to ferromagnetic bcc Fe and fcc Pt.", "r²SCAN puts the magnetic metals Cr, Fe and Co too low in energy beside many of their compounds, so one that has been made can seem unstable, most of all where that element is among its competing phases. In our tests, the formation energies of CoSb, Co₂P, Zr₂Co, HfCo₂, FeGe, FeSi and Cr₃Si lay about 0.1 to 0.2 eV per atom above measured ones, but those of Pt's alloys with Cr or Fe (CrPt₃, FePt, FePt₃ and Fe₃Pt) lay about as far below.", "r²SCAN can give a metal moments that are too large, or that the real one lacks, and can choose the wrong order."], "structure": {"cell": {"a": 8.024, "c": 3.867}, "sites": [["Fe", "2a", 0, 0, 0], ["Fe", "8i", 0.3327, 0, 0], ["Pt", "8h", 0.3322, 0.3322, 0]], "relaxed_in": "r²SCAN", "before_relaxation": {"source": "a calculated one from the Alexandria database", "space_group": "I4/mmm", "cell": {"a": 8.096, "c": 3.815}, "sites": [["Fe", "2a", 0, 0, 0], ["Fe", "8i", 0.3368, 0, 0], ["Pt", "8h", 0.3334, 0.3334, 0]]}}, "values": {"formation_energy_eV_per_atom": -0.238, "energy_above_hull_meV_per_atom": 74, "cohesive_energy_eV_per_atom": 5.35, "band_gap_eV": 0.0, "states_at_fermi_level_per_eV_per_atom": 0.38, "unenhanced_sommerfeld_coefficient_mJ_per_K2_per_mol_of_atoms": 0.9, "density_g_per_cm3": 14.13, "volume_Å3_per_atom": 13.83, "magnetic_order": "ferromagnetic", "kind_of_order_is_decided_in_this_method": true, "net_moment_μB_per_formula_unit": 16.86, "formation_energy_with_spin_orbit_eV_per_atom": -0.228, "band_gap_with_spin_orbit_eV": 0.0, "states_at_fermi_level_with_spin_orbit_per_eV_per_atom": 0.44, "dimensions_of_bonding": 3, "is_polar": false, "nearest_neighbours_Å": {"Fe–Fe": 2.67, "Fe–Pt": 2.67}, "neighbours": {"Fe1": "4 Fe at 2.67 Å and 8 Pt at 2.71 Å [cuboctahedron]", "Fe2": "6 Pt (2 at 2.67 and 4 at 2.70 Å) and 6 Fe (1 at 2.67, 1 at 2.69 and 4 at 2.71 Å) [cuboctahedron]", "Pt": "8 Fe (2 at 2.67, 4 at 2.70 and 2 at 2.71 Å) and 4 Pt at 2.69 Å [cuboctahedron]"}, "lowest_mixture_of_other_formulas": [{"formula": "FePt", "space_group": "P4/mmm", "share_of_atoms": 0.778, "formation_energy_eV_per_atom": -0.341, "structure_is_from": "the Materials Project"}, {"formula": "Fe3Pt", "space_group": "Pm-3n", "share_of_atoms": 0.222, "formation_energy_eV_per_atom": -0.207, "structure_is_from": "Alexandria"}], "energy_above_that_mixture_meV_per_atom": 74}, "notes_on_the_results": {"notes": ["Another structure of this formula, one from Alexandria in space group I4/mmm too but with its atoms arranged differently, lies 12 meV per atom below the crystal. That structure has a formation energy of −0.250 eV per atom and 13.8 Å³ per atom, and is listed with 9 atoms in its primitive cell. On its own mesh of k-points, that structure's gap is zero in r²SCAN.", "The Fe₃Pt in the mixture lies 52 meV per atom below a measured form, which is in space group Pm-3m (COD 1523353)."]}, "run_times": {"relaxation_and_ground_state": ["The learned potential PET-OMat, first guess at the structure, which DFT may not use (9 atoms): 9 s on 4 vCPUs (AMD EPYC).", "r²SCAN single point, 9 runs: from 9 s (9 atoms, 81 k-points, spin-polarised) to 29 s (9 atoms, 648 k-points, spin-polarised) on 4 vCPUs (AMD EPYC), summing to 2.5 min.", "r²SCAN single point, 9 runs (spin-polarised): from 7 s (18 atoms, 180 k-points, light settings) to 26 s (18 atoms, 324 k-points) on 16 vCPUs (AMD EPYC), summing to 2.2 min.", "r²SCAN relaxation, 5 runs (spin-polarised): from 13 s (9 atoms, 320 k-points, 6 steps) to 48 s (18 atoms, 160 k-points, 9 steps) on 16 vCPUs (AMD EPYC), summing to 2.3 min.", "r²SCAN single point with band energies (9 atoms, 648 k-points, bands at 159 k-points, spin-polarised): 19 s on 16 vCPUs (AMD EPYC).", "r²SCAN single point with density of states (9 atoms, 192 k-points, 1,536-point k-mesh for the density of states, spin-polarised): 14 s on 16 vCPUs (AMD EPYC).", "r²SCAN+SOC single point with density of states (9 atoms, 192 k-points, 1,536-point k-mesh for the density of states): 28 s on 16 vCPUs (AMD EPYC).", "Together these used 1.7 vCPU-hours."]}}